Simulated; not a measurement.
{"formula": "VFeP", "space_group": "P2_1/m", "property": "a calculation that gave no result", "of": {"calculation": "magnetocrystalline anisotropy", "settings": {"functional": "r2SCAN", "self-consistent": false}}, "method": {"name": "magnetocrystalline anisotropy, for the crystal as relaxed in r²SCAN", "program": "dft"}, "notes": ["The remaining notes are on the crystal's structure and ground state.", "r²SCAN puts the magnetic metals Cr, Fe and Co too low in energy beside many of their compounds, so one that has been made can seem unstable, most of all where that element is among its competing phases.", "r²SCAN can give a metal moments that are too large, or that the real one lacks, and can choose the wrong order."], "caution": "The crystal's structure or ground state is in some doubt; see the notes after the results.", "structure": {"cell": {"a": 5.857, "b": 3.481, "c": 10.12, "beta": 91.19}, "sites": [["V", "2e", 0.0274, 0.25, 0.2088], ["V", "2e", 0.5309, 0.25, 0.117], ["V", "2e", 0.6507, 0.25, 0.4159], ["Fe", "2e", 0.0059, 0.25, 0.5897], ["Fe", "2e", 0.1438, 0.25, 0.9603], ["Fe", "2e", 0.6354, 0.25, 0.707], ["P", "2e", 0.2289, 0.25, 0.4177], ["P", "2e", 0.2606, 0.25, 0.7526], ["P", "2e", 0.768, 0.25, 0.9207]], "relaxed_in": "r²SCAN", "starting_structure": "a calculated one from the Alexandria database"}, "ground_state": {"method": "r²SCAN", "program": "dft", "energy_above_hull_meV_per_atom": 22, "magnetic_order": "antiferromagnetic"}, "notes_on_the_results": {"notes": ["The anisotropy is not settled, since the spins' response to spin–orbit coupling comes out unstable. An unstable response may be the method's fault, or the calculated collinear order may be no minimum.", "The remaining notes are on the crystal's structure and ground state.", "The crystal lies 22 meV per atom above another structure of this formula, one from the Materials Project in space group Pnma."]}, "run_times": {"this_calculation": ["r²SCAN single point with force-theorem magnetic anisotropy, stopped by an error, 4 runs (18 atoms, 192 k-points, spin-polarised): from 5.4 min to 13 min (1,536-point k-mesh for the non-self-consistent bands) on 16 vCPUs (Intel Xeon), summing to 40 min.", "r²SCAN single point with force-theorem magnetic anisotropy, stopped by an error (18 atoms, 192 k-points, 1,536-point k-mesh for the non-self-consistent bands, spin-polarised): 10 min on 32 vCPUs (Intel Xeon).", "r²SCAN single point with force-theorem magnetic anisotropy (18 atoms, 192 k-points, spin-polarised): 2.5 min on 16 vCPUs (AMD EPYC).", "pymatgen, Ewald sums of magnetic dipoles: 1 s on 4 vCPUs (Intel Xeon).", "Together these used 17 vCPU-hours."]}}